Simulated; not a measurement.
{"formula": "CaMg2SbN", "space_group": "P4/mmm", "property": "elastic stiffness", "method": {"name": "r²SCAN, from the stresses under strains of about 1% with the atoms relaxed, at 0 K", "program": "dft", "known_error": "In our tests of r²SCAN on semiconductors and insulators without moments, the bulk modulus was typically 6% from the measured one (167 crystals), and the shear modulus 4%, mostly too high (57). The strained cells have tetrahedra with Blöchl's correction."}, "notes": ["The constants are the independent ones, in Voigt's notation, with x along a and y in the plane of a and b.", "The first three moduli are a polycrystal's, as Hill's means of Reuss's and Voigt's bounds, and they give the sound speeds and the Debye temperature. The hydrostatic bulk modulus is a single crystal's, in the limit of zero pressure. The minimum conductivity is Cahill's estimate of what vibrations alone would carry in the same solid fully disordered, at high temperature, and isn't the crystal's.", "An elastically stable crystal can still have unstable vibrations.", "The values leave out spin–orbit coupling.", "The remaining notes are on the crystal's structure and ground state.", "The ground state's two gaps alone don't show whether spin–orbit coupling has inverted the bands.", "With spin–orbit coupling a gap in r²SCAN is usually too narrow, unless the bands are inverted, so it needn't be nearer the real one than the gap without."], "caution": "The crystal's structure or ground state is in some doubt; see the notes after the results.", "structure": {"cell": {"a": 4.39, "c": 4.815}, "sites": [["Ca", "1a", 0, 0, 0], ["Mg", "2e", 0, 0.5, 0.5], ["Sb", "1c", 0.5, 0.5, 0], ["N", "1b", 0, 0, 0.5]], "relaxed_in": "r²SCAN", "starting_structure": "a calculated one from the Alexandria database"}, "values": {"bulk_modulus_GPa": 75.5, "shear_modulus_GPa": 61.7, "young_modulus_GPa": 146, "poisson_ratio": 0.18, "elastically_stable": true, "elastic_constants_GPa": {"C11": 142, "C12": 64.1, "C13": 28.3, "C33": 155, "C44": 59.7, "C66": 95.9}, "density_g_per_cm3": 4.02, "hydrostatic_bulk_modulus_GPa": 75.3, "bulk_modulus_bounds_GPa": [75.3, 75.6], "shear_modulus_bounds_GPa": [59.2, 64.3], "universal_anisotropy_index": 0.44, "bulk_over_shear_modulus": 1.22, "young_moduli_along_x_y_z_GPa": [112, 112, 147], "linear_compressibilities_along_x_y_z_per_TPa": [4.17, 4.17, 4.94], "longitudinal_sound_speed_km_per_s": 6.27, "transverse_sound_speed_km_per_s": 3.92, "mean_sound_speed_km_per_s": 4.32, "debye_temperature_K": 486, "minimum_lattice_thermal_conductivity_W_per_m_K": 1.1}, "ground_state": {"method": "r²SCAN", "program": "dft", "energy_above_hull_meV_per_atom": 85, "magnetic_order": "none"}, "notes_on_the_results": {"notes": ["The remaining notes are on the crystal's structure and ground state.", "In r²SCAN, a gap as narrow as this crystal's is often half the real one, or less."]}, "run_times": {"this_property": ["r²SCAN relaxation in a fixed cell for the elastic constants, 4 runs (5 atoms, 3,584 k-points, 1 step): 11 to 20 s each on 16 vCPUs (AMD EPYC), summing to 66 s."]}}